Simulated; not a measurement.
{"formula": "ZrMo3B2C2", "space_group": "Amm2", "property": "orbital make-up of the electronic states", "method": {"name": "r²SCAN, with Löwdin's projections of the states", "program": "our DFT code", "known_error": "In our tests on 61 crystals, our DFT code and VASP agreed within 0.05 eV on a centre and 1 point on a share nine times in ten, but another choice of orbitals often changes a share by 10 to 60% of itself, and typically moves a centre by 0.1 eV, or by 0.3 for an early metal's d and 0.7 for a metal's p."}, "notes": ["Our DFT code projects the states on free atoms' orbitals, made orthogonal by Löwdin's method, and our own script averages over energy, so counts and shares are approximate.", "A shell's centre is the mean energy of the middle 80% of its filled states, over all its element's atoms, and its marks are the means around their 10% and 90% points. Its count includes its share of the bonds, so a formally empty shell has one too.", "Energies are from the Fermi level, and states are counted down to −17 eV. A shell may have gaps between its marks, so its centre is a mean and needn't be a level. Weight in a distant band can pull a mark far out, and the centre too.", "Densities of states are of both spins, and are converged to about 5%, except beside narrow peaks and in dips. Those at the Fermi level are averaged over about 0.1 eV, so beside a steep edge they take in its tail.", "The rest of the states lies in shells that aren't named, such as most elements' outer s, or in no orbital, as between the atoms. Most metals' empty p shells aren't projected on, so their neighbours' counts and shares take in part of that weight."], "values": {"filled_shells": {"Zr 4d": {"electrons_per_atom": 2.9, "centre_eV": null, "lower_mark_eV": null, "upper_mark_eV": -1.0}, "Mo 4d": {"electrons_per_atom": 5.0, "centre_eV": -3.62, "lower_mark_eV": null, "upper_mark_eV": -0.7}, "B 2p": {"electrons_per_atom": 2.4, "centre_eV": -4.94, "lower_mark_eV": null, "upper_mark_eV": -2.5}, "C 2p": {"electrons_per_atom": 3.2, "centre_eV": -4.31, "lower_mark_eV": -6.2, "upper_mark_eV": -1.8}}, "states_at_the_fermi_level_per_eV_per_atom": 0.32, "mean_states_per_eV_per_atom_in_ranges_from_the_fermi_level": {"−1.5 to 0 eV": 0.36, "−0.3 to 0 eV": 0.35, "0 to 0.3 eV": 0.29, "0 to 1.5 eV": 0.48}, "shares_at_the_fermi_level_percent": {"Mo 4d": 68, "C 2p": 15, "Zr 4d": 10, "B 2p": 4, "the rest": 3}, "states_at_the_fermi_level_per_eV_per_atom_of_its_element": {"Zr 4d": 0.25, "Mo 4d": 0.57, "B 2p": 0.051, "C 2p": 0.19}}, "structure": {"cell": {"a": 3.154, "b": 3.182, "c": 17.535}, "sites": [["Zr", "2a", 0, 0, 0], ["Mo", "2a", 0, 0, 0.2424], ["Mo", "2b", 0.5, 0, 0.3801], ["Mo", "2b", 0.5, 0, 0.6264], ["B", "2a", 0, 0, 0.8422], ["B", "2b", 0.5, 0, 0.784], ["C", "2a", 0, 0, 0.1273], ["C", "2b", 0.5, 0, 0.5041]], "relaxed_in": "r²SCAN", "starting_structure": "a calculated one from the Materials Project"}, "ground_state": {"method": "r²SCAN", "program": "our DFT code", "energy_above_hull_meV_per_atom": 63, "magnetic_order": "none"}, "notes_on_the_results": {"notes": ["Part of Zr 4d lies far down, among the s bands, which pull its lower mark down to −10.2 eV, and can pull its centre too, which comes out at −4.12 eV, so neither is given as a value.", "Part of Mo 4d lies far down, among the s bands, which pull its lower mark down to −7.9 eV, so that isn't given as a value.", "Part of B 2p lies far down, among the s bands, which pull its lower mark down to −9.1 eV, so that isn't given as a value.", "Within 1.5 eV of the Fermi level the density of states, per eV and atom and averaged over about 0.1 eV, is highest (0.65) at +1.35 eV. Within 1.5 eV of the Fermi level it is lowest (0.19) at −1.35 eV."]}, "run_times": {"this_property": ["Our DFT code, r²SCAN single point with density of states (8 atoms, 11×11×11 k-mesh, 21×21×21 k-mesh for the density of states): 13 s on one H100 GPU."]}}